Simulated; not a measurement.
{"formula": "Ag3SbS4", "space_group": "I-42m", "property": "spin–orbit splittings at the band edges", "method": {"name": "r²SCAN with spin–orbit coupling", "program": "dft", "known_error": "In our tests on 11 semiconductors with no atom heavier than tellurium, r²SCAN's split-off energies were typically 5% under the measured ones (in Carrier and Wei, arXiv:cond-mat/0403409), while its gaps are usually too narrow, and its spin splittings have had only one test against measurement (Sakano et al., arXiv:1205.3005)."}, "notes": ["The bands, and so the gap, were made self-consistent with spin–orbit coupling, with no atom moved.", "The remaining notes are on the crystal's structure and ground state.", "r²SCAN puts Cu's and Ag's filled d levels too high, so such a compound's gap is typically 0.6 to 1.1 eV too narrow, and can close."], "structure": {"cell": {"a": 5.814, "c": 11.476}, "sites": [["Ag", "2a", 0, 0, 0], ["Ag", "4d", 0, 0.5, 0.25], ["Sb", "2b", 0, 0, 0.5], ["S", "8i", 0.2356, 0.2356, 0.3796]], "relaxed_in": "r²SCAN", "starting_structure": "a calculated one from the Open Quantum Materials Database"}, "values": {"r²SCAN_gap_without_the_coupling_eV": 0.5, "r²SCAN_gap_with_the_coupling_eV": 0.46, "valence_top_at": "Γ", "conduction_bottom_at": "Γ", "valence_split_off_energy_eV": 0.071, "valence_spin_splitting_meV": 0, "valence_spin_splitting_coefficient_α_eV_Å": "under 0.05", "conduction_spin_splitting_meV": 0, "conduction_spin_splitting_coefficient_α_eV_Å": "under 0.05"}, "ground_state": {"method": "r²SCAN", "program": "dft", "energy_above_hull_meV_per_atom": 14, "magnetic_order": "none"}, "notes_on_the_results": {"notes": ["Without the coupling, the valence edge at Γ has three levels within 58 meV. With it, the second pair of levels there lies 61 meV lower than the first, and the third 104 meV lower. That fits one threefold level which the crystal field has split, with a split-off energy of 71 meV, though the levels' orbitals weren't examined. The coupling has the reverse of its sign in p orbitals, so papers often give this energy a minus sign.", "Without the coupling, the conduction edge isn't a threefold level that lies clear of the other bands, so it gets no split-off energy.", "Spins at the valence edge: the band's two branches lie within 1 meV of each other. Near Γ they have no splitting that is linear in k, or one with a coefficient under 0.05 eV Å.", "Spins at the conduction edge: the band's two branches lie within 1 meV of each other. Near Γ they have no splitting that is linear in k, or one with a coefficient under 0.05 eV Å."]}, "run_times": {"this_property": ["r²SCAN+SOC single point with band energies (8 atoms, 75 k-points, with a search for the band edges): 49 s on 16 vCPUs (AMD EPYC)."]}}